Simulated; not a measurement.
{"material": "amorphous La₉₂Hf₈ oxynitride with 8% N", "nominal_atomic_percent": {"Hf": 3.22, "La": 37.09, "N": 4.78, "O": 54.91}, "how_its_cells_were_made": "The learned potential PET-MAD-S 1.6 cooled 6 melts of about 99 atoms (starting temperature 3800 to 4300 K) at 89 to 760 K/ps, with its pressure corrected to DFT's, to 45% of their starting temperature, and then to 300 K in a few ps. VASP, in r²SCAN+rVV10 without spin, then relaxed each glass's atoms and volume at 0 K. Springs kept the hot anions from pairing. So fast a quench leaves more disorder than a real glass has, and the composition may really crystallise or unmix.", "cell": "Number 1 of 6. One cell's values scatter about the glass's.", "atoms_in_the_cell": {"Hf": 3, "La": 37, "N": 5, "O": 54}, "structure": {"method": "A learned potential's quench, last relaxed in r²SCAN+rVV10 by our DFT code.", "cubic_cell_side_angstrom": 11.901, "positions_angstrom": {"Hf": [[8.38, 8.91, 1.49], [3.6, 8.69, 10.49], [9.84, 6.06, 7.58]], "La": [[9.25, 6.81, 10.76], [8.37, 0.4, 1.91], [7.79, 6.56, 4.75], [2.8, 9.2, 5.48], [3.48, 2.94, 10.25], [2.6, 1.24, 4.23], [5.96, 5.86, 10.63], [8.19, 0.57, 6.62], [3.47, 6.02, 8.09], [0.87, 5.61, 10.88], [5.26, 8.12, 1.57], [3.86, 5.57, 4.81], [0.33, 11.8, 7.01], [1.58, 3.24, 7.04], [5.93, 8.62, 7.47], [9.7, 0.02, 10.03], [0.37, 8.4, 8.72], [4.51, 0.04, 7.82], [11.31, 11.14, 3.75], [6.02, 4.66, 2.01], [6.01, 2.28, 4.52], [10.3, 5.34, 1.75], [7.85, 2.98, 11.34], [2.09, 7.73, 2.06], [4.99, 1.42, 1.15], [1.58, 11.7, 9.98], [6.06, 10.34, 4.06], [10.59, 3.37, 9.13], [7.11, 3.74, 7.7], [11.66, 2.0, 0.94], [0.03, 6.09, 5.1], [9.35, 9.39, 7.11], [6.63, 10.41, 10.89], [2.19, 4.12, 2.12], [11.38, 9.57, 0.28], [10.39, 2.97, 4.75], [2.69, 10.96, 1.29]], "N": [[10.86, 7.5, 6.6], [1.91, 9.68, 11.2], [10.9, 4.35, 6.83], [10.26, 11.34, 5.96], [4.43, 7.34, 6.24]], "O": [[10.86, 4.17, 11.59], [7.15, 8.06, 11.8], [7.36, 0.26, 4.36], [8.21, 2.7, 5.71], [10.9, 5.78, 9.27], [11.85, 11.87, 11.61], [2.75, 1.41, 8.38], [5.97, 1.57, 6.94], [6.84, 10.35, 1.73], [1.96, 3.6, 0.02], [6.77, 0.73, 11.63], [4.0, 7.1, 11.76], [9.86, 7.61, 1.15], [7.95, 5.73, 6.86], [4.67, 0.39, 3.31], [5.06, 7.41, 9.27], [3.45, 3.08, 5.45], [0.52, 1.86, 5.48], [7.25, 7.82, 2.81], [1.87, 10.01, 7.67], [7.5, 8.86, 5.71], [11.84, 3.79, 2.9], [8.6, 2.08, 8.92], [5.07, 4.44, 8.94], [8.86, 7.67, 8.7], [2.26, 7.32, 9.52], [11.12, 10.4, 8.9], [9.63, 10.18, 2.45], [3.29, 0.78, 11.36], [5.4, 3.61, 11.75], [3.84, 9.34, 3.03], [6.17, 4.81, 4.36], [9.51, 1.54, 0.05], [0.79, 6.02, 1.38], [8.98, 10.21, 11.67], [4.27, 3.14, 2.63], [6.99, 2.45, 2.17], [1.97, 4.33, 9.16], [0.85, 9.78, 2.19], [11.47, 7.74, 10.83], [1.75, 1.17, 2.12], [11.68, 1.38, 8.92], [4.8, 10.42, 6.13], [3.93, 6.06, 2.5], [1.56, 11.14, 4.95], [4.7, 10.09, 9.28], [8.03, 4.81, 9.67], [9.75, 5.46, 4.01], [7.97, 5.07, 0.67], [10.4, 1.2, 2.86], [4.58, 9.77, 0.1], [1.84, 7.33, 4.25], [7.84, 10.87, 8.57], [1.95, 5.4, 6.3]]}}, "density": {"method": "The volume that VASP's r²SCAN+rVV10 gave after the learned potential's quench.", "known_error": "It was 4% from the measured density (root mean square) in 45 oxide glasses and dense films.", "g_per_cm3": 6.51}, "thermal_conductivity": {"method": "Calculated by the harmonic theory of Allen and Feldman, in r²SCAN+rVV10 without spin, by our plane-wave PAW DFT code. That relaxed the cell's atoms again at its volume, to 0.003 eV/Å, and found its force constants by perturbation theory, at 500 eV and Γ. They were interpolated to 4×4×4 wavevectors, with the long-ranged forces of the Born charges. A mode's diffusivity sums its couplings to the others by the heat flux, and we gave that sum's delta function a Gaussian's standard deviation of 0.77 meV, which is four spacings of the lower half of the modes. The modes have Bose–Einstein statistics, and the structure is frozen at every temperature. Anharmonicity, the long free paths of sound waves, any electrons' heat and a film's interfaces are left out.", "known_error": "It usually reads low, and it failed its check on films. For about 55 bulk oxide glasses at room temperature, it gave a median 0.8 of the measured value, and 0.65 to 1.1 for eight in ten. About a quarter of those were measured as diffusivities, which we multiplied by our own heat capacities. For 19 oxide and nitride films the median was 0.8 too, but that range was 0.5 to 1.6, and it predicted the changes between one laboratory's films no better than assuming none. In–Zn and In–Ga–Zn oxides read 0.45 to 0.75, and no oxide of Hf or Zr could be checked. Other temperatures are nearly unchecked, and the cold values can be much lower still, as Si₃N₄'s was at 100 K.", "at_300_k_w_per_m_k": 0.759, "along_x_y_and_z_at_300_k_w_per_m_k": [0.741, 0.752, 0.785], "by_temperature_w_per_m_k": {"100 K": 0.461, "150 K": 0.593, "200 K": 0.675, "250 K": 0.726, "300 K": 0.759, "400 K": 0.798, "500 K": 0.817, "600 K": 0.829}}, "dielectric_response": {"method": "Perturbation theory in r²SCAN+rVV10 by our DFT code, on a shifted 2×2×2 mesh, with the ions' part from the harmonic modes at Γ. One soft mode can dominate that part in a cell.", "known_error": "These weren't themselves checked against measurements. In 356 oxide cells both constants were a median 2% above those of a method in VASP, whose static constant erred by about 25% against measured oxides. That one was 1.6 to 1.8 times too high for five of nine films with much La or Zr, and only 0.4 to 0.6 of the four highest measured constants, those of Nb₂O₅, SrTa₂O₆, LaLuO₃ and a bismuth borate.", "electronic_dielectric_constant": 4.66, "static_dielectric_constant": 32.2, "mean_born_charges_e": {"Hf": 4.48, "La": 4.06, "N": -3.3, "O": -2.73}}, "notes_on_the_results": {"remarks": ["3 of the 6 melts showed Bragg peaks at first, and ended amorphous only when cooled again, faster."]}, "run_times": ["r²SCAN+rVV10 relaxation, perturbation theory with a field and Allen–Feldman sums in our DFT code (99 atoms): 840 s on 16 vCPUs (AMD EPYC)."]}